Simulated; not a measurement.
{"formula": "TaCo2", "space_group": "P6_3/mmc", "property": "relaxed structure and formation energy", "method": {"name": "r²SCAN", "program": "dft", "known_error": "On magnetic metals in our tests, it missed measured formation enthalpies by 0.08 eV per atom and volumes by 2% on average. Its competing phases and elements may have used any of our builds. Put on one zero, their energies agreed within 0.13 meV per atom in nine of ten, but about one magnetic run in fifty ended in another state."}, "notes": ["A learned potential took the relaxation's first steps, and DFT finished it. No distortion of lower symmetry was looked for, except any that an order of spins or orbitals brings, so the crystal may be unstable against one.", "The values with spin–orbit coupling rest on a further run, with no atom moved and the spins started along c. All the others leave it out.", "The hull is built from a list of measured and predicted phases of these elements, in the same method. Most of those were relaxed by a learned potential and then loosely by DFT, which in a few left the potential's cell as it was.", "In our tests the cohesive energies of 22 transition metals missed by 0.4 eV per atom on average, and a compound carries its elements' errors in proportion.", "The states at the Fermi level are averaged over about 0.1 eV.", "A label such as Ta1 counts that element's sites, in the structure's order.", "The formation energy is relative to bcc Ta and ferromagnetic fcc Co (lower in r²SCAN than its usual form).", "The relaxed crystal is itself among the listed phases, one from the Materials Project.", "r²SCAN puts the magnetic metals Cr, Fe and Co too low in energy beside many of their compounds, so one that has been made can seem unstable, most of all where that element is among its competing phases. In our tests, the formation energies of CoSb, Co₂P, Zr₂Co, HfCo₂, FeGe, FeSi and Cr₃Si lay about 0.1 to 0.2 eV per atom above measured ones, but those of Pt's alloys with Cr or Fe (CrPt₃, FePt, FePt₃ and Fe₃Pt) lay about as far below.", "r²SCAN can give a metal moments that are too large, or that the real one lacks, and can choose the wrong order."], "caution": "Some of these results are doubtful; see the notes after them.", "structure": {"cell": {"a": 4.775, "c": 15.626}, "sites": [["Ta", "4e", 0, 0, 0.0947], ["Ta", "4f", "1/3", "2/3", 0.1563], ["Co", "4f", "1/3", "2/3", 0.6246], ["Co", "6g", 0.5, 0, 0], ["Co", "6h", 0.8359, 0.6718, 0.25]], "relaxed_in": "r²SCAN", "before_relaxation": {"source": "a calculated one from the Materials Project", "space_group": "P6_3/mmc", "cell": {"a": 4.752, "c": 15.475}, "sites": [["Ta", "4e", 0, 0, 0.0924], ["Ta", "4f", "1/3", "2/3", 0.1558], ["Co", "4f", "1/3", "2/3", 0.6259], ["Co", "6g", 0.5, 0, 0], ["Co", "6h", 0.8349, 0.6698, 0.25]]}}, "values": {"formation_energy_eV_per_atom": -0.095, "energy_above_hull_meV_per_atom": 43, "cohesive_energy_eV_per_atom": 5.9, "band_gap_eV": 0.0, "states_at_fermi_level_per_eV_per_atom": 1.24, "unenhanced_sommerfeld_coefficient_mJ_per_K2_per_mol_of_atoms": 2.91, "density_g_per_cm3": 12.86, "volume_Å3_per_atom": 12.86, "magnetic_order": "ferromagnetic", "kind_of_order_is_decided_in_this_method": true, "net_moment_μB_per_formula_unit": 3.27, "formation_energy_with_spin_orbit_eV_per_atom": -0.099, "band_gap_with_spin_orbit_eV": 0.0, "states_at_fermi_level_with_spin_orbit_per_eV_per_atom": 1.25, "dimensions_of_bonding": 3, "is_polar": false, "nearest_neighbours_Å": {"Co–Co": 2.35, "Ta–Co": 2.78}, "neighbours": {"Ta1": "12 Co (3 at 2.78, 3 at 2.80 and 6 at 2.81 Å) and 4 Ta (3 at 2.92 and 1 at 2.96 Å)", "Ta2": "12 Co at 2.80 Å and 4 Ta (3 at 2.92 and 1 at 2.93 Å)", "Co1": "6 Co (3 at 2.39 and 3 at 2.41 Å) and 6 Ta at 2.80 Å [icosahedron]", "Co2": "6 Co at 2.39 Å and 6 Ta (2 at 2.80 and 4 at 2.81 Å) [icosahedron]", "Co3": "6 Co (2 at 2.35, 2 at 2.41 and 2 at 2.42 Å) and 6 Ta (2 at 2.78 and 4 at 2.80 Å) [icosahedron]"}, "lowest_mixture_of_other_formulas": [{"formula": "TaCo", "space_group": "Pm-3m", "share_of_atoms": 0.667, "formation_energy_eV_per_atom": -0.207, "structure_is_from": "the Materials Project"}, {"formula": "Co", "share_of_atoms": 0.333}], "energy_above_that_mixture_meV_per_atom": 43}, "measured": ["Measured on Co2Ta (α, MgZn2 type, P63/mmc): density 12.73 g/cm³ (X-ray density, X-ray diffraction).", "Measured on TaCo2 (Fd-3m): volume 12.59 Å³/atom (diffraction)."], "notes_on_the_results": {"notes": ["Another structure of this formula, one built by analogy in space group I4/mmm, lies 21 meV per atom below the crystal. That structure has a formation energy of −0.116 eV per atom and 13.3 Å³ per atom, and is listed with 3 atoms in its primitive cell. On its own mesh of k-points, that structure's gap is zero in r²SCAN.", "Another structure of this formula, a measured one (COD 1525074) in space group Fd-3m, lies 9 meV per atom below the crystal."]}, "run_times": {"relaxation_and_ground_state": ["r²SCAN single point, 3 runs (24 atoms): from 20 s (192 k-points, light settings) to 36 s (50 k-points, spin-polarised) on 4 vCPUs (AMD EPYC), summing to 86 s.", "r²SCAN single point, 11 runs (spin-polarised): from 15 s (24 atoms, 192 k-points, light settings) to 3.4 min (48 atoms, 96 k-points, light settings) on 16 vCPUs (AMD EPYC), summing to 10 min.", "r²SCAN relaxation, 4 runs (spin-polarised): from 55 s (24 atoms, 192 k-points, 7 steps) to 4.5 min (48 atoms, 64 k-points, 8 steps) on 16 vCPUs (AMD EPYC), summing to 7.4 min.", "r²SCAN single point, with its SCF unconverged (24 atoms, 192 k-points, spin-polarised, light settings): 8.8 min on 16 vCPUs (AMD EPYC).", "r²SCAN single point (24 atoms, 192 k-points, spin-polarised, light settings): 6.1 min on 32 vCPUs (AMD EPYC).", "r²SCAN single point with band energies (24 atoms, 484 k-points, bands at 90 k-points, spin-polarised): 80 s on 16 vCPUs (AMD EPYC).", "r²SCAN single point with density of states (24 atoms, 72 k-points, 576-point k-mesh for the density of states, spin-polarised): 34 s on 16 vCPUs (AMD EPYC).", "r²SCAN+SOC single point with density of states (24 atoms, 72 k-points, 576-point k-mesh for the density of states): 1.9 min on 16 vCPUs (AMD EPYC).", "Together these used 11 vCPU-hours."]}}